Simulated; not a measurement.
{"formula": "Ce3Pt3Bi4", "space_group": "I-43d", "property": "orbital make-up of the electronic states", "method": {"name": "r²SCAN+rVV10, with Löwdin's projections of the states", "program": "our DFT code", "known_error": "In our tests on 61 crystals, our DFT code and VASP agreed within 0.05 eV on a centre and 1 point on a share nine times in ten, but another choice of orbitals often changes a share by 10 to 60% of itself, and typically moves a centre by 0.1 eV, or by 0.3 for an early metal's d and 0.7 for a metal's p."}, "notes": ["Our DFT code projects the states on free atoms' orbitals, made orthogonal by Löwdin's method, and our own script averages over energy, so counts and shares are approximate.", "A shell's centre is the mean energy of the middle 80% of its filled states, over all its element's atoms, and its marks are the means around their 10% and 90% points. Its count includes its share of the bonds, so a formally empty shell has one too.", "Energies are from the Fermi level, and states are counted down to −12 eV, or −17 for Ce 5d, Bi 6s and Bi 6p. A shell may have gaps between its marks, so its centre is a mean and needn't be a level. Weight in a distant band can pull a mark far out, and the centre too.", "Densities of states are of both spins, and are converged to about 5%, except beside narrow peaks and in dips. Those at the Fermi level are averaged over about 0.1 eV, so beside a steep edge they take in its tail.", "The rest of the states lies in shells that aren't named, such as most elements' outer s, or in no orbital, as between the atoms. Most metals' empty p shells aren't projected on, so their neighbours' counts and shares take in part of that weight.", "The d shell of Ce is wide enough to take in part of the neighbours' states, so its weight in the filled states and at the Fermi level can be too high.", "These states are calculated without spin–orbit coupling, which would split Bi 6p, Ce 4f and Pt 5d.", "The remaining notes are on the crystal's structure and ground state.", "r²SCAN leaves the 4f electron of trivalent Ce at the Fermi level, which can make an insulator a metal. A partly filled 4f shell has several states in r²SCAN, and a calculation can end in one that is up to 0.1 eV per atom above the lowest."], "caution": "The crystal's structure or ground state is in some doubt; see the notes after the results.", "structure": {"cell": {"a": 10.028}, "sites": [["Ce", "12a", 0.375, 0, 0.25], ["Pt", "12b", 0.875, 0, 0.25], ["Bi", "16c", 0.0865, 0.0865, 0.0865]], "relaxed_in": "r²SCAN+rVV10", "starting_structure": "a calculated one from the Materials Project"}, "values": {"filled_shells": {"Ce 5d": {"electrons_per_atom": 2.3, "centre_eV": -2.36, "lower_mark_eV": null, "upper_mark_eV": -0.3}, "Ce 4f": {"electrons_per_atom": 1.1, "centre_eV": -0.43, "lower_mark_eV": -2.3, "upper_mark_eV": -0.1}, "Pt 5d": {"electrons_per_atom": 9.0, "centre_eV": -3.28, "lower_mark_eV": -4.4, "upper_mark_eV": -1.7}, "Bi 6s": {"electrons_per_atom": 1.7, "centre_eV": -11.01, "lower_mark_eV": -11.6, "upper_mark_eV": -6.6}, "Bi 6p": {"electrons_per_atom": 3.3, "centre_eV": -2.65, "lower_mark_eV": -5.1, "upper_mark_eV": -0.4}}, "states_at_the_fermi_level_per_eV_per_atom": 1.01, "mean_states_per_eV_per_atom_in_ranges_from_the_fermi_level": {"−1.5 to 0 eV": 0.89, "−0.3 to 0 eV": 1.29, "0 to 0.3 eV": 0.8, "0 to 1.5 eV": 2.47}, "shares_at_the_fermi_level_percent": {"Ce 4f": 53, "Bi 6p": 20, "Ce 5d": 15, "Pt 5d": 7, "Bi 6s": 1, "the rest": 4}, "states_at_the_fermi_level_per_eV_per_atom_of_its_element": {"Ce 5d": 0.5, "Ce 4f": 1.8, "Pt 5d": 0.25, "Bi 6s": 0.015, "Bi 6p": 0.51}}, "ground_state": {"method": "r²SCAN+rVV10", "program": "our DFT code", "energy_above_hull_meV_per_atom": 9, "magnetic_order": "antiferromagnetic", "kind_of_order_is_decided_in_this_method": false}, "notes_on_the_results": {"notes": ["Part of Ce 5d lies far down, among the s bands, which pull its lower mark down to −7.3 eV, so that isn't given as a value.", "Within 1.5 eV of the Fermi level the density of states, per eV and atom and averaged over about 0.1 eV, is highest (7.15) at +1.40 eV. Within 1.5 eV of the Fermi level it is lowest (0.35) at −1.35 eV.", "The remaining notes are on the crystal's structure and ground state.", "The magnetic order is undecided, since the lowest states are too close to rank with confidence. Only some starts reach its moments, and DFT often gives such a metal moments that the real one lacks, so this one's may not be real.", "In its magnetic order, a distortion shifts atoms by up to 0.01 Å, which is averaged out in the structure that is given."]}, "run_times": {"this_property": ["Our DFT code, r²SCAN+rVV10 single point with density of states (20 atoms, 5×5×5 k-mesh, 10×10×10 k-mesh for the density of states, spin-polarised): 24 min on 16 vCPUs (AMD EPYC)."]}}